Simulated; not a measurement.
{"formula": "HfTiRh2", "space_group": "P4/mmm", "property": "relaxed structure and formation energy", "method": {"name": "r²SCAN", "program": "dft", "known_error": "On alloys and other crystals with few anions or none in our tests, it missed measured formation enthalpies by 0.05 eV per atom and volumes by 1.5% on average. Its competing phases and elements may have used any of our builds. Put on one zero, their energies agreed within 0.13 meV per atom in nine of ten, but about one magnetic run in fifty ended in another state."}, "notes": ["The values with spin–orbit coupling rest on a further run, with no atom moved. All the others leave it out.", "The hull is built from a list of measured and predicted phases of these elements, in the same method. Most of those were relaxed by a learned potential and then loosely by DFT, which in a few left the potential's cell as it was.", "In our tests the cohesive energies of 22 transition metals missed by 0.4 eV per atom on average, and a compound carries its elements' errors in proportion.", "The states at the Fermi level are averaged over about 0.1 eV.", "The formation energy is relative to hcp Hf, ω-Ti (lower in r²SCAN than its usual form) and fcc Rh.", "Our list of phases has no other structure of this formula, so none was compared."], "structure": {"cell": {"a": 3.018, "c": 6.976}, "sites": [["Hf", "1a", 0, 0, 0], ["Ti", "1b", 0, 0, 0.5], ["Rh", "2h", 0.5, 0.5, 0.2778]], "relaxed_in": "r²SCAN", "before_relaxation": {"source": "a calculated one from the Alexandria database", "space_group": "P4/mmm", "cell": {"a": 3.187, "c": 6.401}, "sites": [["Hf", "1a", 0, 0, 0], ["Ti", "1b", 0, 0, 0.5], ["Rh", "2h", 0.5, 0.5, 0.2631]]}}, "values": {"formation_energy_eV_per_atom": -0.83, "energy_above_hull_meV_per_atom": 61, "cohesive_energy_eV_per_atom": 6.31, "band_gap_eV": 0.0, "states_at_fermi_level_per_eV_per_atom": 0.89, "unenhanced_sommerfeld_coefficient_mJ_per_K2_per_mol_of_atoms": 2.09, "density_g_per_cm3": 11.3, "volume_Å3_per_atom": 15.88, "magnetic_order": "none", "formation_energy_with_spin_orbit_eV_per_atom": -0.831, "band_gap_with_spin_orbit_eV": 0.0, "states_at_fermi_level_with_spin_orbit_per_eV_per_atom": 0.88, "dimensions_of_bonding": 3, "is_polar": false, "nearest_neighbours_Å": {"Ti–Rh": 2.64, "Hf–Rh": 2.88}, "neighbours": {"Hf": "8 Rh at 2.88 Å, 4 Hf at 3.02 Å and 2 Ti at 3.49 Å", "Ti": "8 Rh at 2.64 Å, 4 Ti at 3.02 Å and 2 Hf at 3.49 Å", "Rh": "4 Ti at 2.64 Å, 4 Hf at 2.88 Å and 5 Rh (4 at 3.02 and 1 at 3.10 Å)"}, "lowest_mixture_of_other_formulas": [{"formula": "Hf2TiRh3", "space_group": "Immm", "share_of_atoms": 0.75, "formation_energy_eV_per_atom": -0.917, "structure_is_by_analogy": true}, {"formula": "TiRh", "space_group": "Cmcm", "share_of_atoms": 0.25, "formation_energy_eV_per_atom": -0.814, "structure_is_by_analogy": true}], "energy_above_that_mixture_meV_per_atom": 61}, "notes_on_the_results": {"notes": ["DFT reaches this structure both by itself and after a learned potential has taken the relaxation's first steps. No distortion of lower symmetry was looked for, except any that an order of spins or orbitals brings, so the crystal may be unstable against one.", "No lower state came from starting with parallel or opposed spins."]}, "run_times": {"relaxation_and_ground_state": ["The learned potential PET-MAD, first guess at the structure, which DFT may not use (4 atoms): 15 s on 4 vCPUs (AMD EPYC).", "r²SCAN single point, 17 runs: from 6 s (4 atoms, 486 k-points, light settings) to 39 s (4 atoms, 486 k-points, spin-polarised, light settings) on 4 vCPUs (Intel Xeon), summing to 4.7 min.", "r²SCAN relaxation, 3 runs (4 atoms): from 7 s (256 k-points, 4 steps) to 28 s (576 k-points, 7 steps) on 4 vCPUs (Intel Xeon), summing to 57 s.", "r²SCAN relaxation (4 atoms, 3,388 k-points, 4 steps): 16 s on 16 vCPUs (Intel Xeon).", "r²SCAN single point with band energies (4 atoms, 648 k-points, bands at 306 k-points): 10 s on 4 vCPUs (Intel Xeon).", "r²SCAN single point with density of states (4 atoms, 2,250 k-points): 18 s on 4 vCPUs (Intel Xeon).", "r²SCAN+SOC single point with density of states (4 atoms, 2,250 k-points): 19 s on 16 vCPUs (Intel Xeon).", "Together these used 35 vCPU-minutes."]}}